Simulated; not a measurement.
{"formula": "BaSrMgSi2O7", "space_group": "P2_1", "property": "relaxed structure and formation energy", "method": {"name": "r²SCAN", "program": "dft", "known_error": "On oxides and halides in our tests, it missed measured formation enthalpies by 0.07 eV per atom and volumes by 1% on average. Its competing phases and elements may have used one too. Put on one zero, their energies agreed within 0.13 meV per atom in nine of ten, but about one magnetic run in fifty ended in another state."}, "notes": ["A learned potential took the relaxation's first steps, and DFT finished it. No distortion of lower symmetry was looked for, except any that an order of spins or orbitals brings, so the crystal may be unstable against one.", "The hull is built from a list of measured and predicted phases of these elements, in the same method. Most of those were relaxed by a learned potential and then loosely by DFT, which in a few left the potential's cell as it was.", "A label such as Si1 counts that element's sites, in the structure's order.", "Our list of phases has no other structure of this formula, so none was compared.", "The relaxed crystal is itself among the listed phases, one from the Materials Project.", "The gap in r²SCAN is typically 20 to 30% too narrow, by our tests."], "structure": {"cell": {"a": 5.275, "b": 8.122, "c": 8.126, "beta": 90.91}, "sites": [["Ba", "2a", 0.0131, 0, 0.0881], ["Sr", "2a", 0.0042, 0.6662, 0.4162], ["Mg", "2a", 0.4979, 0.8335, 0.747], ["Si", "2a", 0.4446, 0.4708, 0.6016], ["Si", "2a", 0.4562, 0.1952, 0.8767], ["O", "2a", 0.2397, 0.6911, 0.1273], ["O", "2a", 0.2513, 0.9727, 0.4045], ["O", "2a", 0.2953, 0.4111, 0.4347], ["O", "2a", 0.3109, 0.0274, 0.8189], ["O", "2a", 0.3122, 0.642, 0.6613], ["O", "2a", 0.3357, 0.2551, 0.0503], ["O", "2a", 0.3492, 0.3333, 0.7404]], "relaxed_in": "r²SCAN", "before_relaxation": {"source": "a calculated one from the Materials Project", "space_group": "P2_1", "cell": {"a": 5.345, "b": 8.217, "c": 8.207, "beta": 91.02}, "sites": [["Ba", "2a", 0.0123, 0, 0.0872], ["Sr", "2a", 0.0055, 0.6662, 0.4176], ["Mg", "2a", 0.4991, 0.8365, 0.7475], ["Si", "2a", 0.4455, 0.4729, 0.602], ["Si", "2a", 0.4547, 0.1975, 0.8771], ["O", "2a", 0.2427, 0.6937, 0.1253], ["O", "2a", 0.2516, 0.9748, 0.4042], ["O", "2a", 0.2951, 0.4151, 0.4346], ["O", "2a", 0.3098, 0.0295, 0.8194], ["O", "2a", 0.3146, 0.6442, 0.6619], ["O", "2a", 0.3322, 0.2579, 0.0499], ["O", "2a", 0.3478, 0.3341, 0.739]]}}, "values": {"formation_energy_eV_per_atom": -3.232, "energy_above_hull_meV_per_atom": 1, "cohesive_energy_eV_per_atom": 6.13, "band_gap_eV": 5.24, "gap_is_direct": false, "least_direct_gap_eV": 5.36, "density_g_per_cm3": 3.98, "volume_Å3_per_atom": 14.5, "magnetic_order": "none", "dimensions_of_bonding": 3, "is_polar": true, "nearest_neighbours_Å": {"Si–O": 1.61, "Mg–O": 1.95, "Sr–O": 2.54, "Ba–O": 2.68}, "neighbours": {"Ba": "8 O at 2.68 to 2.92 Å", "Sr": "8 O at 2.54 to 2.83 Å", "Mg": "4 O (2 at 1.95 and 2 at 1.96 Å) [MgO₄ tetrahedron, angles 103 to 120°]", "Si1 and Si2": "4 O at 1.61 to 1.67 Å [SiO₄ tetrahedron, angles 102 to 117°]", "O1": "1 Si at 1.61 Å, 2 Ba at 2.68 and 2.80 Å and 1 Sr at 2.68 Å", "O2": "1 Si at 1.61 Å, 2 Sr at 2.54 and 2.81 Å and 1 Ba at 2.85 Å", "O3": "1 Si at 1.63 Å, 1 Mg at 1.95 Å and 2 Sr at 2.58 and 2.83 Å", "O4 and O5": "1 Si at 1.63 Å, 1 Mg at 1.95 to 1.96 Å, 1 Ba at 2.72 to 2.92 Å and 1 Sr at 2.56 to 2.75 Å", "O6": "1 Si at 1.63 Å, 1 Mg at 1.96 Å and 2 Ba at 2.70 and 2.92 Å", "O7": "2 Si at 1.67 Å (143° apart), 1 Sr at 2.62 Å and 1 Ba at 2.74 Å"}, "shortest_distances_of_other_pairs_Å": {"Mg–Si": 3.06, "Si–Si": 3.16, "Sr–Si": 3.17, "Ba–Si": 3.33, "Ba–Sr": 3.8, "Sr–Mg": 3.95, "Ba–Mg": 3.96}, "lowest_mixture_of_other_formulas": [{"formula": "Ba2MgSi2O7", "space_group": "P-42_1m", "share_of_atoms": 0.5, "formation_energy_eV_per_atom": -3.221, "structure_is_from": "the Materials Project"}, {"formula": "Sr2MgSi2O7", "space_group": "P-42_1m", "share_of_atoms": 0.5, "formation_energy_eV_per_atom": -3.246, "structure_is_from": "the Materials Project"}], "energy_above_that_mixture_meV_per_atom": 1}, "notes_on_the_results": {"notes": ["Through its 8 O, Ba shares a face with 1 Sr, edges with 2 Ba, 2 Sr and 3 Si, and corners with 4 Mg and 3 Si. Through its 8 O, Sr shares a face with 1 Ba, edges with 2 Ba, 2 Sr and 3 Si, and corners with 4 Mg and 3 Si. Through its 4 O, Mg shares corners with 4 Ba, 4 Sr and 4 Si. Through its 4 O, Si1 shares edges with 1 Ba and 2 Sr, and corners with 1 Ba, 2 Sr, 2 Mg and 1 Si (Si–O–Si 143°). Through its 4 O, Si2 shares edges with 2 Ba and 1 Sr, and corners with 2 Ba, 1 Sr, 2 Mg and 1 Si (Si–O–Si 143°).", "The formation energy is relative to bcc Ba, fcc Sr (ferromagnetic in r²SCAN, unlike the real metal; the moments lower that metal by about 8 meV per Sr atom), hcp Mg, diamond Si and O₂ molecules.", "No moments survive from a start with parallel spins.", "The band gap is indirect, from the zone-boundary point k = (0.5, 0, −0.5) to Γ. The least direct gap lies at Γ. Here k is in the reciprocal axes of the conventional cell."]}, "run_times": {"relaxation_and_ground_state": ["The learned potential PET-MAD, first guess at the structure, which DFT may not use (24 atoms): 17 s on 4 vCPUs (AMD EPYC).", "r²SCAN single point (24 atoms, 24 k-points, spin-polarised): 31 s on 4 vCPUs (AMD EPYC).", "r²SCAN single point (24 atoms, 112 k-points): 14 s on 16 vCPUs (AMD EPYC).", "r²SCAN relaxation (24 atoms, 24 k-points, 5 steps): 11 s on 16 vCPUs (AMD EPYC).", "r²SCAN single point with band energies, 2 runs (24 atoms, 24 k-points): 12 s (bands at 24 k-points) and 22 s (bands at 81 k-points) on 16 vCPUs (AMD EPYC).", "Together these used 19 vCPU-minutes."]}}